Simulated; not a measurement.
{"subject": "Diffusion of Au along the coincidence interface of Ir(111) with Ti-terminated TiN(111)", "series": ["Solutes and the host's own atoms diffusing along the coincidence interface of Ir(111) with Ti-terminated TiN(111), in which the moving element changes", "Diffusion of Au along interfaces of Ir (fcc), in which the liner or cap changes"], "method": "Plane-wave PAW r²SCAN, at a cutoff of 570 eV, with no spin–orbit coupling, zero-point energy, tunnelling or entropy. The periodic cell has 187 sites and one defect, 10.9 Å from its images. Its size is fixed, as are the atoms at its second interface, 13.4 Å away through the Ir and 9.4 Å on the other side. The perfect crystal's cell has 108 sites, and meshes that are about as dense. A learned potential proposed the defect's forms and the hops between them, some of several atoms at once, from 4.5 Å into the Ir, where heights are negative, to 1.0 Å beyond the interface. The guest wasn't tried on the sites of the TiN or inside that, where it may lie lower. An optimiser of ours then relaxed on r²SCAN's forces the forms that might be lowest, and the forms and saddles of the lowest routes, aiming at 0.03 eV/Å, on 4 k-points and with a Gaussian smearing of 0.25 eV. Those runs had no spin. It passed by those of the host's hops that the potential, corrected by the case's DFT results, put about 0.3 eV or more under their route's top. Hops in which atoms pass from site to site in a ring round the cell were left out. Each relaxed hop was traced from end to end, in steps that move no atom by more than about 1 Å, so a short one may have no points but its ends and its top. No frequencies were calculated. Each energy is a single point on 25 k-points, with a search for lower electronic states, extrapolated from a smearing of 0.15 eV. There the program solves a few k-points and interpolates to the rest, and the search's trials take a coarser mesh. The other methods are such single points on r²SCAN's deciding structures, on 25 k-points, scaled to their own volume of Ir: PBEsol (480 eV, lengths × 0.9959) and RPBE (480 eV, lengths × 1.011). Lengths, charges and moments are r²SCAN's. A route is a chain of hops that carries Au on without end, at least partly along the named direction, and its migration barrier is its highest point over that defect's lowest form. A guest and its vacancy or extra atom travel together, within about half the cell's width, so routes on which they part are left out. Each activation energy counts from the lowest state in its own cell, so where the interface binds the mover it can have a higher one than the crystal and still carry more. An activation energy adds the cost of forming that defect from the lowest state of Au in the same cell, with the host's atoms taken from or given to the perfect crystal.", "known_errors": "In random cases without a gap, a second search, twice as hard and on another potential, changed the easiest direction's value by 0.03 eV on average (2% of the mean value), and by over 0.1 eV in 4 of 32, and the other direction's by 0.02 eV on average (1% of the mean value), and by over 0.1 eV in 3 of 32. In tests, mostly of metals' grain boundaries, a new search in a cell of about twice the area changed the easiest direction's value by 0.15 eV on average (8% of the mean value), and by over 0.1 eV in 7 of 12, and the other direction's by 0.13 eV on average (6% of the mean value), and by over 0.1 eV in 3 of 11. One ordered boundary or interface at 0 K isn't a real one, which is more disordered and has many routes.", "lab_check": "This sort missed its lab check, of activation energies along wires' interfaces. Differences between liners or caps were off by 0.39 eV, or 128% of their measured size. Real liners and caps are often amorphous, and ours are crystals.", "clean_interface": {"method": "r²SCAN", "surface_cells_of_wire_and_partner": [16, 13], "angle_between_their_shortest_lattice_vectors_deg": 13.9, "wire_strain_percent": 0, "partner_principal_strains_percent": [0.8, 0.8], "wire_thickness_A": 13.4, "partner_thickness_A": 9.4, "wire_atoms_in_a_full_layer": 16, "wire_atoms_added_at_the_interface": 0, "wires_outer_layers": [{"atoms": 16, "spacing_from_the_partners_first_layer_A": 2.2}], "pairs_across_the_interface": {"Ir-N": {"shortest_A": 3.36}, "Ir-Ti": {"shortest_A": 2.41, "within_3.61_A": {"pairs_per_nm2": 46.9, "mean_A": 2.88}}}, "work_of_separation_J_m2": 5.85, "work_of_parting_one_layer_within_the_wire_J_m2": 3.65, "found_by": "learned potentials' searches over translations and the number of the wire's atoms, with the lowest forms relaxed in r²SCAN. The orientation and termination were chosen, and the interface was kept sharp."}, "doubts": ["Some of these results are doubtful; see the notes after them."], "in_the_perfect_crystal": [{"defect": "Au on a site", "searched": {"PET-MAD": {"starts": 5, "forms": 1}, "r²SCAN": {"forms": 1}}, "forms": [{"form": "A", "Au": {"neighbours_A": {"Ir": [2.76, 2.76, 2.76, 2.76, 2.76, 2.76, 2.76, 2.76, 2.76, 2.76, 2.76, 2.76]}, "next_atom_beyond_those_A": 3.83, "Voronoi_volume_A3": 14.9, "from_the_nearest_Ir_site_A": 0.0, "Bader_charge_e": -0.12}, "over_the_lowest_form_eV": {"r²SCAN": 0.0}}], "lowest_form_over_the_lowest_state_of_Au_here_eV": {"r²SCAN": 0.0, "PBEsol": 0.0, "RPBE": 0.0}}, {"defect": "Au in place of Ir, with one Ir vacancy", "searched": {"PET-MAD": {"starts": 20, "forms": 4, "paths": 8}, "r²SCAN": {"forms": 2, "paths": 2}}, "forms": [{"form": "A", "Au": {"neighbours_A": {"Ir": [2.7, 2.7, 2.71, 2.71, 2.75, 2.75, 2.81, 2.81, 2.81, 2.81, 2.89]}, "next_atom_beyond_those_A": 3.71, "Voronoi_volume_A3": 16.3, "from_the_nearest_Ir_site_A": 0.14, "Bader_charge_e": -0.12}, "emptiest_Ir_site_before_it_was_emptied": {"neighbours_A": {"Ir": [2.72, 2.72, 2.72, 2.72, 2.72, 2.72, 2.72, 2.72, 2.72, 2.72, 2.72, 2.72]}, "next_atom_beyond_those_A": 3.84, "Voronoi_volume_A3": 14.2}, "nearest_atom_to_that_site_now_A": 2.58, "Au_to_that_A": 2.58, "over_the_lowest_form_eV": {"r²SCAN": 0.0}}, {"form": "B", "Au": {"neighbours_A": {"Ir": [2.76, 2.76, 2.76, 2.76, 2.76, 2.76, 2.76, 2.77, 2.77, 2.77, 2.77, 2.78]}, "next_atom_beyond_those_A": 3.83, "Voronoi_volume_A3": 15.0, "from_the_nearest_Ir_site_A": 0.01, "Bader_charge_e": -0.13}, "emptiest_Ir_site_before_it_was_emptied": {"neighbours_A": {"Ir": [2.72, 2.72, 2.72, 2.72, 2.72, 2.72, 2.72, 2.72, 2.72, 2.72, 2.72, 2.72]}, "next_atom_beyond_those_A": 3.84, "Voronoi_volume_A3": 14.2}, "nearest_atom_to_that_site_now_A": 2.63, "Au_to_that_A": 4.7, "over_the_lowest_form_eV": {"r²SCAN": 0.26}}], "lowest_form_over_the_lowest_state_of_Au_here_eV": {"r²SCAN": 1.33, "PBEsol": 1.57, "RPBE": 1.25}, "main_hops": [{"hop": 1, "between_forms": ["A", "A"], "atoms_that_move_A": [["Au", 2.45]], "Au_at_the_top": {"neighbours_A": {"Ir": [2.52, 2.53, 2.53, 2.53, 3.0, 3.0, 3.0, 3.0]}, "next_atom_beyond_those_A": 3.58, "Voronoi_volume_A3": 18.4, "Bader_charge_e": -0.06}, "top_over_its_two_ends_eV": {"r²SCAN": [1.3, 1.3]}, "top_over_the_lowest_form_eV": {"r²SCAN": 1.3}}, {"hop": 2, "between_forms": ["A", "B"], "atoms_that_move_A": [["Ir", 2.6]], "Ir_at_the_top": {"neighbours_A": {"Ir": [2.48, 2.49, 2.49, 2.5, 2.9, 2.91, 2.92, 2.94]}, "next_atom_beyond_those_A": 3.48, "Voronoi_volume_A3": 17.8, "Bader_charge_e": 0.09}, "top_over_its_two_ends_eV": {"r²SCAN": [2.63, 2.37]}, "top_over_the_lowest_form_eV": {"r²SCAN": 2.63}}], "lowest_route_in_any_direction": {"hops_in_a_repeat": 7, "repeat_A": 2.72, "highest_hop": 2, "migration_barrier_eV": {"r²SCAN": 2.63, "PBEsol": 2.77, "RPBE": 2.47}}}, {"defect": "Au as an interstitial, or on a site beside an interstitial Ir atom", "not_calculated": "The learned potential put this defect's forms, and any routes that it found, over 1 eV above another's."}], "at_the_interface": [{"defect": "Au on a site", "searched": {"PET-MAD": {"starts": 28, "forms": 12}, "r²SCAN": {"forms": 5}}, "forms": [{"form": "A", "Au": {"height_A": -1.05, "neighbours_A": {"Ti": [2.59, 2.83], "Ir": [2.7, 2.75, 2.76, 2.8, 2.8, 2.8, 2.82, 2.82, 2.86]}, "next_atom_beyond_those_A": 3.22, "Voronoi_volume_A3": 15.5, "from_the_nearest_Ir_site_A": 0.03, "Bader_charge_e": -0.52}, "over_the_lowest_form_eV": {"r²SCAN": 0.0}}], "lowest_form_over_the_lowest_state_of_Au_here_eV": {"r²SCAN": 0.0, "PBEsol": 0.0, "RPBE": 0.0}}, {"defect": "Au in place of Ir, with one Ir vacancy", "searched": {"PET-MAD": {"starts": 292, "forms": 274, "paths": 859}, "r²SCAN": {"forms": 34, "paths": 11, "further_tops_looked_at": 15}}, "forms": [{"form": "A", "Au": {"height_A": -1.05, "neighbours_A": {"Ti": [2.58, 2.82], "Ir": [2.7, 2.75, 2.78, 2.81, 2.82, 2.82, 2.83, 2.83, 2.86]}, "next_atom_beyond_those_A": 3.21, "Voronoi_volume_A3": 15.6, "from_the_nearest_Ir_site_A": 0.04, "Bader_charge_e": -0.53}, "emptiest_Ir_site_before_it_was_emptied": {"height_A": -3.42, "neighbours_A": {"Ir": [2.68, 2.68, 2.68, 2.69, 2.69, 2.69, 2.72, 2.72, 2.72, 2.74, 2.74, 2.74]}, "next_atom_beyond_those_A": 3.82, "Voronoi_volume_A3": 14.0}, "nearest_atom_to_that_site_now_A": 2.53, "Au_to_that_A": 4.77, "over_the_lowest_form_eV": {"r²SCAN": 0.0}}, {"form": "B", "Au": {"height_A": -1.06, "neighbours_A": {"Ti": [2.56, 2.84], "Ir": [2.71, 2.72, 2.73, 2.75, 2.84, 2.85, 2.88, 2.99]}, "next_atom_beyond_those_A": 3.35, "Voronoi_volume_A3": 16.8, "from_the_nearest_Ir_site_A": 0.19, "Bader_charge_e": -0.61}, "emptiest_Ir_site_before_it_was_emptied": {"height_A": -1.22, "neighbours_A": {"Ti": [2.41], "Ir": [2.67, 2.67, 2.67, 2.69, 2.69, 2.7, 2.72, 2.73, 2.74]}, "next_atom_beyond_those_A": 3.47, "Voronoi_volume_A3": 14.5}, "nearest_atom_to_that_site_now_A": 2.18, "Au_to_that_A": 2.54, "over_the_lowest_form_eV": {"r²SCAN": 0.03}}, {"form": "C", "Au": {"height_A": -1.07, "neighbours_A": {"Ti": [2.57, 2.84, 3.05], "Ir": [2.68, 2.69, 2.76, 2.76, 2.77, 2.9, 2.92, 2.97], "N": [3.33]}, "next_atom_beyond_those_A": 3.67, "Voronoi_volume_A3": 16.5, "from_the_nearest_Ir_site_A": 0.09, "Bader_charge_e": -0.6}, "emptiest_Ir_site_before_it_was_emptied": {"height_A": -1.22, "neighbours_A": {"Ti": [2.41], "Ir": [2.67, 2.67, 2.67, 2.69, 2.69, 2.7, 2.72, 2.73, 2.74]}, "next_atom_beyond_those_A": 3.47, "Voronoi_volume_A3": 14.5}, "nearest_atom_to_that_site_now_A": 2.19, "Au_to_that_A": 2.65, "over_the_lowest_form_eV": {"r²SCAN": 0.03}}, {"form": "D", "Au": {"height_A": -1.02, "neighbours_A": {"Ti": [2.68, 2.7, 3.09], "Ir": [2.68, 2.74, 2.75, 2.76, 2.79, 2.82, 2.84, 2.85, 2.86]}, "next_atom_beyond_those_A": 3.51, "Voronoi_volume_A3": 15.3, "from_the_nearest_Ir_site_A": 0.05, "Bader_charge_e": -0.57}, "emptiest_Ir_site_before_it_was_emptied": {"height_A": -1.08, "neighbours_A": {"Ti": [2.52, 2.81], "Ir": [2.66, 2.71, 2.72, 2.74, 2.76, 2.76, 2.77, 2.78, 2.8]}, "next_atom_beyond_those_A": 3.22, "Voronoi_volume_A3": 14.8}, "nearest_atom_to_that_site_now_A": 2.41, "Au_to_that_A": 4.62, "over_the_lowest_form_eV": {"r²SCAN": 0.94}}, {"form": "E", "Au": {"height_A": -1.02, "neighbours_A": {"Ti": [2.64, 2.74, 2.96], "Ir": [2.69, 2.73, 2.73, 2.76, 2.82, 2.85, 2.9, 3.08]}, "next_atom_beyond_those_A": 3.56, "Voronoi_volume_A3": 16.8, "from_the_nearest_Ir_site_A": 0.13, "Bader_charge_e": -0.64}, "emptiest_Ir_site_before_it_was_emptied": {"height_A": -1.04, "neighbours_A": {"Ti": [2.63, 2.66, 3.02], "Ir": [2.66, 2.69, 2.69, 2.71, 2.74, 2.78, 2.79, 2.81, 2.82]}, "next_atom_beyond_those_A": 3.56, "Voronoi_volume_A3": 14.6}, "nearest_atom_to_that_site_now_A": 2.54, "Au_to_that_A": 2.57, "over_the_lowest_form_eV": {"r²SCAN": 1.04}}, {"form": "F", "Au": {"height_A": -1.04, "neighbours_A": {"Ti": [2.63, 2.72, 3.1], "Ir": [2.71, 2.73, 2.77, 2.78, 2.81, 2.83, 2.86, 2.88]}, "next_atom_beyond_those_A": 3.52, "Voronoi_volume_A3": 16.7, "from_the_nearest_Ir_site_A": 0.1, "Bader_charge_e": -0.62}, "emptiest_Ir_site_before_it_was_emptied": {"height_A": -1.04, "neighbours_A": {"Ti": [2.63, 2.66, 3.02], "Ir": [2.66, 2.69, 2.69, 2.71, 2.74, 2.78, 2.79, 2.81, 2.82]}, "next_atom_beyond_those_A": 3.56, "Voronoi_volume_A3": 14.6}, "nearest_atom_to_that_site_now_A": 2.59, "Au_to_that_A": 2.59, "over_the_lowest_form_eV": {"r²SCAN": 1.18}}], "lowest_form_over_the_lowest_state_of_Au_here_eV": {"r²SCAN": 1.12, "PBEsol": 1.28, "RPBE": 1.05}, "main_hops": [{"hop": 1, "between_forms": ["E", "F"], "atoms_that_move_A": [["Au", 2.47]], "Au_at_the_top": {"height_A": -0.95, "neighbours_A": {"Ti": [2.46], "Ir": [2.56, 2.58, 2.63]}, "next_atom_beyond_those_A": 2.92, "Voronoi_volume_A3": 19.0, "Bader_charge_e": -0.57}, "top_over_its_two_ends_eV": {"r²SCAN": [1.32, 1.18]}, "top_over_the_lowest_form_eV": {"r²SCAN": 2.36}}, {"hop": 2, "between_forms": ["one that isn't listed", "one that isn't listed"], "atoms_that_move_A": [["Ir", 2.43]], "Ir_at_the_top": {"height_A": -0.78, "neighbours_A": {"Ti": [2.39, 2.53, 2.8], "Ir": [2.56, 2.61, 2.68]}, "next_atom_beyond_those_A": 3.16, "Voronoi_volume_A3": 17.8, "Bader_charge_e": -0.82}, "top_over_the_lowest_form_eV": {"r²SCAN": 2.43}}, {"hop": 3, "between_forms": ["D", "F"], "atoms_that_move_A": [["Ir", 2.48]], "Ir_at_the_top": {"height_A": -0.79, "neighbours_A": {"Ti": [2.39, 2.54, 2.77], "Ir": [2.56, 2.61, 2.67]}, "next_atom_beyond_those_A": 3.15, "Voronoi_volume_A3": 17.9, "Bader_charge_e": -0.82}, "top_over_its_two_ends_eV": {"r²SCAN": [1.6, 1.37]}, "top_over_the_lowest_form_eV": {"r²SCAN": 2.55}}], "lowest_route_along_[-101]": {"hops_in_a_repeat": 25, "repeat_A": {"[-101]": 5.44, "[1-21]": 9.42}, "highest_hop": 3, "migration_barrier_eV": {"r²SCAN": 2.55, "PBEsol": 2.65, "RPBE": 2.35}}, "lowest_route_along_[1-21]": {"hops_in_a_repeat": 25, "repeat_A": {"[-101]": 5.44, "[1-21]": 9.42}, "highest_hop": 3, "migration_barrier_eV": {"r²SCAN": 2.55, "PBEsol": 2.65, "RPBE": 2.35}}}, {"defect": "Au as an interstitial, or on a site beside an interstitial Ir atom", "not_calculated": "The learned potential put this defect's forms, and any routes that it found, over 1 eV above another's."}], "result": {"in the perfect crystal": {"carried_in_r²SCAN_by": "Au in place of Ir, with one Ir vacancy", "activation_energy_eV": {"r²SCAN": 3.96, "PBEsol": 4.34, "RPBE": 3.72}}, "along [-101]": {"carried_in_r²SCAN_by": "Au in place of Ir, with one Ir vacancy", "activation_energy_eV": {"r²SCAN": 3.66, "PBEsol": 3.93, "RPBE": 3.41}}, "along [1-21]": {"carried_in_r²SCAN_by": "Au in place of Ir, with one Ir vacancy", "activation_energy_eV": {"r²SCAN": 3.66, "PBEsol": 3.93, "RPBE": 3.41}}, "segregation_energy_eV_negative_if_bound": {"r²SCAN": -0.55, "PBEsol": -0.62, "RPBE": -0.55}, "easiest_top_over_the_lowest_state_in_the_perfect_crystal_eV": {"r²SCAN": 3.11, "PBEsol": 3.31, "RPBE": 2.86}, "easiest_direction_less_the_perfect_crystal_eV": {"r²SCAN": -0.3, "PBEsol": -0.41, "RPBE": -0.32}, "agreement": "The methods agree on the sign. In r²SCAN, PBEsol and RPBE the activation energy is lower along the interface. They span 0.11 eV, or 27% of the largest.", "with_the_segregation_energy_counted": {"about": "That difference plus the segregation energy is the change in the activation energy of the flux of Au, while it's dilute and in equilibrium with the perfect crystal. A strongly bound one soon fills its sites, and then gains less.", "easiest_direction_less_the_perfect_crystal_eV": {"r²SCAN": -0.85, "PBEsol": -1.03, "RPBE": -0.87}, "agreement": "The methods agree on the sign. In r²SCAN, PBEsol and RPBE that flux has a lower activation energy along the interface. They span 0.18 eV, or 17% of the largest."}, "log10_rates": {"about": "The common logarithm of (kT/h) exp(−E/kT), per second, with that activation energy as E. The prefactor is assumed, and entropies and correlation are left out, so it may be off by a few powers of ten.", "at_100_C": {"easiest direction": {"r²SCAN": -36.5, "PBEsol": -40.2, "RPBE": -33.2, "spread": 7.0}, "perfect crystal": {"r²SCAN": -40.6, "PBEsol": -45.7, "RPBE": -37.4, "spread": 8.3}}, "at_400_C": {"easiest direction": {"r²SCAN": -14.3, "PBEsol": -16.3, "RPBE": -12.4, "spread": 3.9}, "perfect crystal": {"r²SCAN": -16.5, "PBEsol": -19.3, "RPBE": -14.7, "spread": 4.6}}}}, "structures": {"of": "Au in place of Ir, with one Ir vacancy, at the interface, relaxed in r²SCAN", "cell_A": [[10.8748, 0.0, 0.0], [-5.4374, 9.4178, 0.0], [5.4374, -3.1393, 22.7769]], "interface_at_z_A": 11.39, "symbols": "N N N N N N N N N N N N N Ti Ti Ti Ti Ti Ti Ti Ti Ti Ti Ti Ti Ti Ir Ir Ir Ir Ir Ir Ir Ir Ir Ir Ir Ir Ir Ir Ir Ir Ti Ti Ti Ti Ti Ti Ti Ti Ti Ti Ti Ti Ti N N N N N N N N N N N N N Ti Ti Ti Ti Ti Ti Ti Ti Ti Ti Ti Ti Ti N N N N N N N N N N N N N Ti Ti Ti Ti Ti Ti Ti Ti Ti Ti Ti Ti Ti Ir Ir Ir Ir Ir Ir Ir Ir Ir Ir Ir Ir Ir Ir Ir Ir Ir Ir Ir Ir Ir Ir Ir Ir Ir Ir Ir Ir Ir Ir Ir Ir Ir Ir Ir Ir Ir Ir Ir Ir Ir Ir Ir Ir Ir Ir Ir Ir Ir Ir Ir Ir Ir Ir Ir Ir Ir Ir Ir Ir Ir Ir Ir Ir Ir Ir Ir Ir Ir Ir Ir Ir Ir Ir Ir Ir Ir Ir Au", "lowest_form_A": [[10.06, 3.41, 18.51], [12.15, 1.18, 18.54], [2.07, 4.09, 18.52], [14.24, -1.0, 18.51], [4.22, 1.89, 18.58], [4.96, 4.81, 18.58], [-0.0, 6.28, 18.48], [6.3, -0.26, 18.52], [7.12, 2.71, 18.58], [7.94, 5.58, 18.52], [8.32, -2.42, 18.51], [9.21, 0.51, 18.54], [11.26, -1.7, 18.54], [8.82, 2.23, 19.69], [10.87, -0.0, 19.68], [11.68, 2.86, 19.7], [12.95, -2.13, 19.7], [2.96, 0.66, 19.69], [3.66, 3.53, 19.69], [9.62, 5.13, 19.69], [5.07, -1.48, 19.69], [5.98, 1.4, 19.69], [6.66, 4.48, 19.69], [1.62, 5.77, 19.69], [8.0, -0.73, 19.7], [4.53, 6.53, 19.69], [-0.0, 6.28, 21.84], [4.01, -0.76, 21.88], [2.68, 1.65, 21.89], [1.41, 3.98, 21.88], [2.77, 6.32, 21.88], [6.72, -0.77, 21.88], [5.36, 1.6, 22.01], [4.14, 3.97, 22.01], [5.53, 6.27, 21.89], [9.54, -0.8, 21.83], [8.1, 1.49, 21.89], [6.81, 3.85, 22.01], [8.18, 6.21, 21.88], [12.23, -0.75, 21.83], [10.84, 1.55, 21.83], [9.53, 3.86, 21.88], [7.49, 7.19, 12.49], [9.61, 4.92, 12.44], [4.9, -1.38, 12.44], [0.85, 2.87, 12.51], [1.8, 5.86, 12.43], [7.93, -0.67, 12.49], [2.87, 0.71, 12.48], [3.86, 3.67, 12.55], [4.64, 6.55, 12.49], [10.86, -0.01, 12.51], [5.8, 1.47, 12.5], [6.69, 4.29, 12.5], [8.78, 2.12, 12.48], [-1.68, 6.72, 13.57], [0.45, 4.6, 13.57], [1.22, 7.51, 13.57], [2.55, 2.41, 13.65], [3.37, 5.32, 13.67], [9.6, -1.19, 13.65], [4.58, 0.25, 13.67], [5.44, 3.14, 13.72], [6.26, 6.01, 13.68], [12.53, -0.52, 13.65], [7.51, 0.99, 13.68], [8.36, 3.84, 13.67], [10.47, 1.69, 13.65], [7.95, 5.54, 14.84], [10.04, 3.38, 14.85], [-0.0, 6.27, 14.76], [12.15, 1.2, 14.86], [2.09, 4.11, 14.83], [2.92, 7.01, 14.84], [3.34, -0.98, 14.84], [4.18, 1.92, 14.86], [5.01, 4.83, 14.88], [11.28, -1.7, 14.87], [6.26, -0.24, 14.84], [7.11, 2.66, 14.86], [9.2, 0.5, 14.87], [9.63, 5.07, 16.06], [11.72, 2.9, 16.08], [1.66, 5.8, 16.06], [2.93, 0.71, 16.1], [3.76, 3.62, 16.11], [4.58, 6.52, 16.1], [5.02, -1.46, 16.06], [5.86, 1.45, 16.11], [6.69, 4.35, 16.11], [12.96, -2.19, 16.08], [7.94, -0.72, 16.08], [8.79, 2.18, 16.1], [10.87, -0.0, 16.09], [8.36, 3.87, 17.34], [10.47, 1.69, 17.31], [0.42, 4.59, 17.32], [12.55, -0.5, 17.31], [2.51, 2.4, 17.33], [3.33, 5.3, 17.34], [9.2, 6.75, 17.32], [4.61, 0.23, 17.34], [5.44, 3.14, 17.38], [6.26, 6.04, 17.33], [6.68, -1.93, 17.32], [7.54, 0.98, 17.33], [9.6, -1.2, 17.32], [-4.07, 8.65, 1.39], [-0.03, 1.57, 1.39], [-1.41, 3.93, 1.4], [-2.73, 6.32, 1.4], [-1.34, 8.67, 1.4], [2.7, 1.57, 1.37], [1.32, 3.9, 1.4], [-0.0, 6.28, 1.45], [1.39, 8.61, 1.4], [5.46, 1.57, 1.37], [4.06, 3.9, 1.37], [2.74, 6.24, 1.41], [4.09, 8.62, 1.39], [8.16, 1.56, 1.37], [6.78, 3.94, 1.37], [5.44, 6.29, 1.37], [-2.72, 7.87, 3.61], [1.35, 0.8, 3.59], [-0.02, 3.14, 3.61], [-1.37, 5.5, 3.62], [0.0, 7.85, 3.62], [4.08, 0.8, 3.6], [2.71, 3.14, 3.6], [1.35, 5.49, 3.61], [2.73, 7.83, 3.61], [6.79, 0.78, 3.6], [5.43, 3.14, 3.59], [4.08, 5.48, 3.6], [5.44, 7.85, 3.59], [9.51, 0.78, 3.59], [8.14, 3.14, 3.6], [6.79, 5.5, 3.6], [-1.35, 7.06, 5.85], [2.72, -0.0, 5.81], [1.35, 2.35, 5.81], [-0.02, 4.73, 5.84], [1.35, 7.05, 5.85], [5.45, -0.01, 5.82], [4.08, 2.35, 5.82], [2.7, 4.7, 5.82], [4.07, 7.06, 5.81], [8.16, 0.0, 5.81], [6.8, 2.36, 5.82], [5.43, 4.71, 5.82], [6.79, 7.07, 5.81], [10.87, 0.0, 5.82], [9.51, 2.36, 5.81], [8.15, 4.73, 5.82], [4.1, -0.75, 7.99], [2.73, 1.55, 8.0], [1.32, 3.9, 7.98], [2.73, 6.24, 8.0], [6.83, -0.77, 8.0], [5.45, 1.58, 8.04], [4.08, 3.91, 8.01], [5.42, 6.27, 8.03], [9.52, -0.8, 8.04], [8.15, 1.59, 8.03], [6.77, 3.94, 8.04], [8.12, 6.31, 8.0], [12.24, -0.77, 8.03], [10.85, 1.58, 8.05], [9.47, 3.94, 7.99], [1.22, 5.54, 10.06], [0.02, 7.74, 10.06], [4.19, 0.73, 10.33], [4.04, 5.46, 10.31], [2.71, 7.77, 10.27], [6.86, 0.78, 10.33], [5.46, 3.14, 10.35], [6.77, 5.55, 10.33], [5.45, 7.86, 10.35], [9.51, 0.75, 10.34], [8.12, 3.22, 10.32], [-1.3, 5.58, 10.06], [-2.67, 7.91, 10.27], [1.3, 0.75, 10.34], [-0.14, 3.16, 10.3], [2.64, 3.1, 10.34]], "top_of_the_easiest_route_A": [[10.06, 3.41, 18.51], [12.15, 1.18, 18.54], [2.07, 4.09, 18.52], [14.24, -1.0, 18.51], [4.22, 1.89, 18.58], [4.96, 4.81, 18.58], [-0.0, 6.28, 18.48], [6.3, -0.26, 18.52], [7.12, 2.71, 18.58], [7.94, 5.58, 18.52], [8.32, -2.42, 18.51], [9.21, 0.51, 18.54], [11.26, -1.7, 18.54], [8.82, 2.23, 19.69], [10.87, -0.0, 19.68], [11.68, 2.86, 19.7], [12.95, -2.13, 19.7], [2.96, 0.66, 19.69], [3.66, 3.53, 19.69], [9.62, 5.13, 19.69], [5.07, -1.48, 19.69], [5.98, 1.4, 19.69], [6.66, 4.48, 19.69], [1.62, 5.77, 19.69], [8.0, -0.73, 19.7], [4.53, 6.53, 19.69], [-0.0, 6.28, 21.84], [4.01, -0.76, 21.88], [2.68, 1.65, 21.89], [1.41, 3.98, 21.88], [2.77, 6.32, 21.88], [6.72, -0.77, 21.88], [5.36, 1.6, 22.01], [4.14, 3.97, 22.01], [5.53, 6.27, 21.89], [9.54, -0.8, 21.83], [8.1, 1.49, 21.89], [6.81, 3.85, 22.01], [8.18, 6.21, 21.88], [12.23, -0.75, 21.83], [10.84, 1.55, 21.83], [9.53, 3.86, 21.88], [7.53, 7.13, 12.49], [9.67, 4.92, 12.5], [4.93, -1.49, 12.52], [0.92, 2.86, 12.49], [1.8, 5.81, 12.51], [7.95, -0.76, 12.57], [2.92, 0.67, 12.5], [3.84, 3.6, 12.48], [4.64, 6.48, 12.51], [10.93, 0.04, 12.5], [5.95, 1.39, 12.21], [6.71, 4.26, 12.5], [8.82, 2.13, 12.49], [-1.68, 6.67, 13.64], [0.48, 4.56, 13.63], [1.22, 7.46, 13.63], [2.58, 2.37, 13.65], [3.4, 5.27, 13.68], [9.63, -1.22, 13.64], [4.62, 0.21, 13.62], [5.47, 3.06, 13.64], [6.27, 5.97, 13.68], [12.54, -0.54, 13.63], [7.54, 0.95, 13.7], [8.38, 3.82, 13.68], [10.5, 1.67, 13.64], [7.95, 5.51, 14.85], [10.07, 3.34, 14.86], [0.01, 6.24, 14.83], [12.16, 1.18, 14.86], [2.13, 4.07, 14.84], [2.94, 6.98, 14.87], [3.32, -1.02, 14.86], [4.23, 1.88, 14.82], [5.03, 4.79, 14.86], [11.29, -1.72, 14.85], [6.26, -0.26, 14.83], [7.12, 2.62, 14.84], [9.23, 0.46, 14.87], [9.63, 5.05, 16.08], [11.74, 2.88, 16.09], [1.68, 5.77, 16.08], [2.95, 0.69, 16.09], [3.78, 3.59, 16.1], [4.6, 6.5, 16.1], [5.02, -1.47, 16.07], [5.87, 1.43, 16.1], [6.69, 4.32, 16.11], [12.96, -2.2, 16.09], [7.95, -0.73, 16.09], [8.8, 2.16, 16.1], [10.89, -0.02, 16.09], [8.37, 3.86, 17.34], [10.48, 1.69, 17.32], [0.43, 4.58, 17.33], [12.55, -0.51, 17.31], [2.52, 2.38, 17.32], [3.34, 5.3, 17.34], [9.2, 6.74, 17.33], [4.61, 0.22, 17.34], [5.44, 3.13, 17.37], [6.26, 6.04, 17.33], [6.69, -1.93, 17.33], [7.55, 0.96, 17.32], [9.61, -1.21, 17.32], [-4.09, 8.68, 1.38], [-0.04, 1.58, 1.38], [-1.42, 3.95, 1.41], [-2.74, 6.35, 1.4], [-1.35, 8.69, 1.4], [2.69, 1.59, 1.37], [1.31, 3.92, 1.41], [-0.01, 6.3, 1.44], [1.39, 8.64, 1.4], [5.45, 1.6, 1.37], [4.05, 3.93, 1.37], [2.73, 6.26, 1.41], [4.08, 8.65, 1.38], [8.15, 1.58, 1.37], [6.76, 3.97, 1.37], [5.43, 6.32, 1.37], [-2.74, 7.91, 3.6], [1.33, 0.83, 3.59], [-0.05, 3.17, 3.61], [-1.39, 5.54, 3.61], [-0.02, 7.9, 3.61], [4.06, 0.84, 3.6], [2.69, 3.17, 3.61], [1.34, 5.53, 3.62], [2.71, 7.88, 3.6], [6.78, 0.82, 3.6], [5.41, 3.18, 3.6], [4.06, 5.53, 3.6], [5.42, 7.89, 3.6], [9.49, 0.82, 3.59], [8.12, 3.18, 3.59], [6.77, 5.54, 3.6], [-1.4, 7.13, 5.81], [2.69, 0.06, 5.82], [1.32, 2.39, 5.81], [-0.04, 4.76, 5.8], [1.34, 7.12, 5.81], [5.43, 0.06, 5.82], [4.06, 2.4, 5.82], [2.68, 4.74, 5.8], [4.04, 7.11, 5.82], [8.14, 0.07, 5.82], [6.77, 2.41, 5.82], [5.4, 4.76, 5.81], [6.75, 7.13, 5.82], [10.83, 0.05, 5.83], [9.48, 2.41, 5.82], [8.11, 4.78, 5.82], [-0.05, 6.36, 7.98], [4.09, -0.67, 8.02], [2.7, 1.65, 8.03], [1.29, 3.95, 8.0], [2.68, 6.28, 8.02], [6.82, -0.7, 8.05], [5.43, 1.64, 8.04], [4.04, 3.96, 8.02], [5.38, 6.33, 8.02], [9.44, -0.71, 8.04], [8.11, 1.67, 8.06], [6.74, 4.0, 8.03], [8.08, 6.39, 8.01], [12.2, -0.68, 8.04], [10.82, 1.62, 8.06], [9.45, 4.02, 8.02], [1.2, 5.49, 10.2], [0.02, 7.97, 10.19], [4.07, 0.9, 10.26], [2.61, 3.17, 10.3], [3.96, 5.46, 10.3], [2.65, 7.7, 10.31], [5.42, 3.22, 10.3], [6.72, 5.64, 10.33], [8.14, 0.83, 10.6], [8.08, 3.42, 10.28], [-1.43, 5.7, 10.22], [-2.68, 8.03, 10.32], [1.31, 0.91, 10.37], [-0.17, 3.18, 10.29], [5.37, 8.0, 10.34]]}, "notes_on_the_results": {"doubts": ["For Au in place of Ir, with one Ir vacancy, at the interface: the host can rebuild around it into a structure that is 0.92 eV lower in r²SCAN, at the relaxations' settings. That was set aside, so its forms here are only metastable, and a route through rebuilt ones might have a lower top."]}, "run_times": ["search for forms and paths on the learned potential PET-MAD, 16 runs (107 to 187 atoms): 2 to 2,593 s each on 8 vCPUs (AMD EPYC, Intel Xeon).", "search for forms and paths on the learned potential PET-MAD, 2 runs (186 to 188 atoms): 7,710 to 11,967 s each on 16 vCPUs (AMD EPYC).", "force constants on the learned potential PET-MAD, from which DFT's optimiser starts, 17 runs (186 to 187 atoms): 60 to 456 s each on 8 vCPUs (AMD EPYC, Intel Xeon).", "r²SCAN relaxations of forms, paths and saddles in the DFT code, 18 runs (186 to 187 atoms): 21 to 187 s each on one H100.", "r²SCAN single point, with a search for lower electronic states, in the DFT code, 15 runs (107 to 187 atoms): 41 to 110 s each on one H100.", "PBEsol stresses of the perfect crystal, for its lattice, in the DFT code (1 atoms): 5 s on 16 vCPUs (AMD EPYC).", "PBEsol single point, with a search for lower electronic states, in the DFT code, 7 runs (107 to 187 atoms): 23 to 51 s each on one H100.", "RPBE stresses of the perfect crystal, for its lattice, in the DFT code (1 atoms): 5 s on 16 vCPUs (AMD EPYC).", "RPBE single point, with a search for lower electronic states, in the DFT code, 7 runs (107 to 187 atoms): 23 to 55 s each on one H100.", "r²SCAN single point, with a search for lower electronic states, in the DFT code, 2 runs (108 to 187 atoms): 49 to 126 s each on one H200.", "PBEsol single point, with a search for lower electronic states, in the DFT code, 2 runs (108 to 187 atoms): 20 to 70 s each on one H200.", "RPBE single point, with a search for lower electronic states, in the DFT code, 2 runs (108 to 187 atoms): 27 to 78 s each on one H200.", "r²SCAN relaxations of forms, paths and saddles in the DFT code, 5 runs (107 to 108 atoms): 367 to 997 s each on 8 vCPUs (AMD EPYC 9755)."]}